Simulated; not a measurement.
{"formula": "CsPCl6", "space_group": "R-3m", "property": "spin–orbit splittings at the band edges", "method": {"name": "r²SCAN with spin–orbit coupling", "program": "dft", "known_error": "In our tests on 11 semiconductors with no atom heavier than tellurium, r²SCAN's split-off energies were typically 5% under the measured ones (in Carrier and Wei, arXiv:cond-mat/0403409), while its gaps are usually too narrow, and its spin splittings have had only one test against measurement (Sakano et al., arXiv:1205.3005)."}, "notes": ["The bands, and so the gap, were made self-consistent with spin–orbit coupling, with no atom moved.", "The crystal has an inversion, which with time reversal keeps every level twofold, so no band's spins are split.", "Coordinates of k are in the reciprocal axes of the conventional cell.", "The remaining notes are on the crystal's structure and ground state.", "The gap of a halide in r²SCAN+rVV10 is typically 25 to 35% too narrow, by our tests."], "values": {"r²SCAN_gap_without_the_coupling_eV": 1.84, "r²SCAN_gap_with_the_coupling_eV": 1.82, "valence_top_at": "zone-boundary point k = (0, 0, 1.5)", "conduction_bottom_at": "Γ", "valence_spin_splitting_meV": 0, "valence_spin_splitting_coefficient_α_eV_Å": 0, "conduction_spin_splitting_meV": 0, "conduction_spin_splitting_coefficient_α_eV_Å": 0}, "structure": {"cell": {"a": 6.624, "c": 17.648}, "sites": [["Cs", "3a", 0, 0, 0], ["P", "3b", 0, 0, 0.5], ["Cl", "18h", 0.1538, 0.8462, 0.4297]], "relaxed_in": "r²SCAN+rVV10", "starting_structure": "a calculated one, made by putting other elements into a structure from the Materials Project or the Crystallography Open Database and relaxing it with the learned potential PET-OMat"}, "ground_state": {"method": "r²SCAN+rVV10", "program": "dft", "energy_above_hull_meV_per_atom": 20, "magnetic_order": "none"}, "notes_on_the_results": {"notes": ["Without the coupling, the valence edge at the zone-boundary point k = (0, 0, 1.5) has three levels within 294 meV. With it, the second pair of levels there lies 48 meV lower than the first, and the third 325 meV lower. The closest fit to one threefold level has a split-off energy of 79 meV. That doesn't count as a value, since unrelated levels can fit an energy so far under their spread by chance.", "Without the coupling, the conduction edge isn't a threefold level that lies clear of the other bands, so it gets no split-off energy.", "The remaining notes are on the crystal's structure and ground state.", "The crystal lies 20 meV per atom above another structure of this formula, one from OQMD in space group Pa-3."]}, "run_times": {"this_property": ["r²SCAN single point, 2 runs (8 atoms): 5 s (50 k-points) and 7 s (6×6×6 k-mesh) on 4 vCPUs (AMD EPYC).", "r²SCAN single point with band energies, 3 runs (8 atoms, 50 k-points): from 5 s (bands at 15 k-points) to 8 s (bands at 50 k-points) on 4 vCPUs (AMD EPYC), summing to 19 s.", "r²SCAN+SOC single point with band energies (8 atoms, 50 k-points, with a search for the band edges over many further k-points): 5 s on 16 vCPUs (AMD EPYC).", "Together these used 3.4 vCPU-minutes."]}}